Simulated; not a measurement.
{"conductor": "TiSi2 (C49)", "space_group": "Cmcm (63)", "shape": "a free-standing (010) film with both faces ending in Si that, as cut, lies 1.99 Å above the next layer, of Ti", "atoms_in_the_bare_cut's_repeat": "Ti2Si6", "nominal_thickness_nm_at_r²SCAN's_lattice": 0.9, "series": ["The (010) films of TiSi2 (C49) with both faces ending in Si that, as cut, lies 1.99 Å above the next layer, of Ti"], "about": "The ballistic conductance counts the channels that are open along the current, with the atoms at rest. It's the most that this perfect periodic structure could pass, with ideal contacts, and isn't a resistivity: a real line conducts far less once it's longer than a mean free path, and roughness can scatter its surface's states most.", "method": "Plane-wave PAW DFT in VASP, in r²SCAN, PBEsol and RPBE, at 450 eV, with the datasets Si and Ti_pv, about 15 Å of vacuum and no dipole correction. The structure is r²SCAN's, and in PBEsol and RPBE it's scaled evenly to that method's own bulk volume, without being relaxed again. The self-consistent run, which gives the work function, has a Gaussian smearing of 0.06 eV, and k-points that span 60 Å or more. In its fixed potential we took the bands and their slopes at 1257 k-points in r²SCAN, on a mesh that is 3 times as fine near the Fermi level. Our own script then continued each level linearly across its cell of that mesh, found the chemical potential at 300 K, and averaged the number of open channels over the electrons' energies. The bulk's values are calculated likewise, along the same direction. The nominal thickness is that of a layer that holds the conductor's atoms at the bulk's mean volume for an atom. The excess energy is at 0 K, over as much of the bulk crystal as its atoms make, with the rest as diamond Si. That is a lower bound, as the conductor may form a richer compound before it can stand beside that element. 1 fΩ m² is 10⁻¹⁵ Ω m², and one quantum is 77.5 µS.", "structure_found_by": "It's a flat cut through the crystal. It keeps r²SCAN's bulk lattice along its plane, in the shortest repeat. PBEsol relaxed all its atoms, both as cut and from a shaken start with no symmetry. The shaken one ended no lower, to within 5 meV, so r²SCAN then relaxed the other. Longer repeats and other packings weren't searched, so it needn't be the lowest form, and a real film might reconstruct or break up. r²SCAN's relaxation has 0.1 eV of smearing, and k-points that span 40 Å or more. With those it also tried a start with parallel moments and one with mixed signs. No moment of 0.1 μB stayed that lowers the cell by 3 meV, so the final runs start with no spin.", "tests": "Our sums gave free electrons' exact conductance within 1% in one, two and three dimensions, but they can miscount at a node or a small gap, usually upwards, unless the mesh there is very fine. Several metals' bulk conductances are within about 1% of those that a second code, our DFT code, gave by another method, and CoSi's and CuAl2's within 3%. A finer mesh moved most tested bulks' by at most about 1%. In seven films, of Cu, Ru, Mo, NiAl, MoP, CoSi and NbAs, a cutoff of 600 eV, 5 Å more vacuum, denser k-points or a finer mesh for the bands moved r²SCAN's conductance by at most 1.1%, its excess energy by 0.4% and its work function by 0.03 eV (0.7%). ", "lab_check": "The conductance hasn't been checked against measurements. The work functions missed our check, on 24 clean faces of ten elements, in films of 1.5 nm or more, against Derry, Kern and Worth's recommended values (as arXiv:1902.07811 quotes them). On average r²SCAN's were 0.28 eV (5.9%) off, PBEsol's 0.20 eV (4.2%) and RPBE's 0.41 eV (8.7%), mostly too low, where our mark was 5%. Their changes between faces were 38 to 43% off, against a mark of 35%, though about 89% had the right sign.", "results": {"r²SCAN": {"ballistic_conductance_along": {"[100]": {"in_quanta_of_2e2_over_h_per_nm_of_width": 9.65, "per_area_of_the_cross_section_per_fOhm_m2": 0.829, "the_bulk's_per_fOhm_m2": 0.362, "over_the_bulk's": 2.29, "quanta_with_the_chemical_potential_shifted_by_eV": {"-0.2": 10.7, "-0.1": 11.1, "+0.1": 8.35, "+0.2": 7.54}, "conductivity_over_the_bulk's_if_all_states_had_one_lifetime": 1.9}, "[001]": {"in_quanta_of_2e2_over_h_per_nm_of_width": 9.15, "per_area_of_the_cross_section_per_fOhm_m2": 0.786, "the_bulk's_per_fOhm_m2": 0.375, "over_the_bulk's": 2.1, "quanta_with_the_chemical_potential_shifted_by_eV": {"-0.2": 10.8, "-0.1": 11.0, "+0.1": 7.84, "+0.2": 7.13}, "conductivity_over_the_bulk's_if_all_states_had_one_lifetime": 1.73}}, "density_of_states_at_the_chemical_potential_per_eV_and_atom_of_the_conductor": 0.623, "the_bulk's_density_of_states": 0.249, "work_function_eV": 5.24, "excess_energy_eV_per_atom": 0.392, "excess_energy_per_nominal_surface_J_m2": 2.0}, "PBEsol": {"lengths_scaled_by": 0.994, "ballistic_conductance_along": {"[100]": {"in_quanta_of_2e2_over_h_per_nm_of_width": 9.68, "per_area_of_the_cross_section_per_fOhm_m2": 0.837, "the_bulk's_per_fOhm_m2": 0.378, "over_the_bulk's": 2.21, "quanta_with_the_chemical_potential_shifted_by_eV": {"-0.2": 10.5, "-0.1": 11.2, "+0.1": 8.29, "+0.2": 7.61}, "conductivity_over_the_bulk's_if_all_states_had_one_lifetime": 1.73}, "[001]": {"in_quanta_of_2e2_over_h_per_nm_of_width": 9.1, "per_area_of_the_cross_section_per_fOhm_m2": 0.786, "the_bulk's_per_fOhm_m2": 0.383, "over_the_bulk's": 2.05, "quanta_with_the_chemical_potential_shifted_by_eV": {"-0.2": 10.5, "-0.1": 11.1, "+0.1": 7.68, "+0.2": 7.15}, "conductivity_over_the_bulk's_if_all_states_had_one_lifetime": 1.63}}, "density_of_states_at_the_chemical_potential_per_eV_and_atom_of_the_conductor": 0.695, "the_bulk's_density_of_states": 0.263, "work_function_eV": 5.18, "excess_energy_eV_per_atom": 0.349, "excess_energy_per_nominal_surface_J_m2": 1.8}, "RPBE": {"lengths_scaled_by": 1.0098, "ballistic_conductance_along": {"[100]": {"in_quanta_of_2e2_over_h_per_nm_of_width": 9.73, "per_area_of_the_cross_section_per_fOhm_m2": 0.828, "the_bulk's_per_fOhm_m2": 0.357, "over_the_bulk's": 2.32, "quanta_with_the_chemical_potential_shifted_by_eV": {"-0.2": 10.6, "-0.1": 11.2, "+0.1": 8.3, "+0.2": 7.49}, "conductivity_over_the_bulk's_if_all_states_had_one_lifetime": 1.89}, "[001]": {"in_quanta_of_2e2_over_h_per_nm_of_width": 9.16, "per_area_of_the_cross_section_per_fOhm_m2": 0.78, "the_bulk's_per_fOhm_m2": 0.366, "over_the_bulk's": 2.13, "quanta_with_the_chemical_potential_shifted_by_eV": {"-0.2": 10.3, "-0.1": 11.1, "+0.1": 7.73, "+0.2": 7.1}, "conductivity_over_the_bulk's_if_all_states_had_one_lifetime": 1.74}}, "density_of_states_at_the_chemical_potential_per_eV_and_atom_of_the_conductor": 0.71, "the_bulk's_density_of_states": 0.27, "work_function_eV": 5.05, "excess_energy_eV_per_atom": 0.328, "excess_energy_per_nominal_surface_J_m2": 1.64}}, "agreement_on_the_conductance_per_area": {"[100]": {"range_across_methods_as_percent_of_their_mean": 1, "it_is": "above the bulk's in every method"}, "[001]": {"range_across_methods_as_percent_of_their_mean": 1, "it_is": "above the bulk's in every method"}}, "inside_the_film": {"about": "In r²SCAN. The shares of the conductance along [100] weigh each state by its projections on the atoms' spheres, which favour d orbitals.", "layers": 6, "spacings_of_the_top_layers_in_the_bulk_and_here_A": [[1.986, 2.064], [0.607, 0.525], [1.576, 1.66]], "percent_of_the_conductance_by_layer_from_the_top": [["Si2", 16.4], ["Ti", 31.2], ["Si", 2.3], ["Si", 2.3], ["Ti", 31.2], ["Si2", 16.4]]}, "structure_in_r²SCAN": {"repeat_A": [[3.5282, 0.0, 0.0], [0.0, 3.5662, 0.0]], "currents'_directions": {"[100]": [1.0, 0.0, 0.0], "[001]": [0.0, -1.0, 0.0]}, "atoms_A": [["Si", 1.764, -0.892, 7.443], ["Si", 3.528, -2.675, 7.519], ["Ti", 3.528, -0.892, 9.545], ["Si", 1.764, -2.675, 10.07], ["Si", 1.764, -0.892, 11.73], ["Ti", 3.528, -2.675, 12.255], ["Si", 3.528, -0.892, 14.281], ["Si", 1.764, -2.675, 14.357]]}, "run_times": ["r²SCAN relaxation of a bulk crystal, in VASP, 4 runs (2 to 6 atoms): 14 to 441 s each on 16 vCPUs (AMD EPYC, Intel Xeon).", "r²SCAN bands of a bulk crystal, in VASP (6 atoms): 3,177 s on 32 vCPUs (Intel Xeon).", "PBEsol relaxation of a bulk crystal, in VASP, 4 runs (2 to 6 atoms): 5 to 194 s each on 16 vCPUs (AMD EPYC, Intel Xeon).", "PBEsol bands of a bulk crystal, in VASP (6 atoms): 1,319 s on 32 vCPUs (Intel Xeon).", "RPBE relaxation of a bulk crystal, in VASP, 4 runs (2 to 6 atoms): 10 to 260 s each on 16 vCPUs (AMD EPYC, Intel Xeon).", "RPBE bands of a bulk crystal, in VASP (6 atoms): 2,417 s on 32 vCPUs (AMD EPYC).", "PBEsol relaxation of a film, in VASP, 2 runs (8 atoms): 96 to 196 s each on 16 vCPUs (AMD EPYC, Intel Xeon).", "r²SCAN relaxation of a film, in VASP (8 atoms): 462 s on 16 vCPUs (AMD EPYC).", "r²SCAN single point of a film, in VASP, 2 runs (8 atoms): 259 to 320 s each on 16 vCPUs (AMD EPYC).", "r²SCAN bands of a film, in VASP (8 atoms): 2,998 s on 16 vCPUs (Intel Xeon).", "r²SCAN single point of a bulk crystal, in VASP, 2 runs (2 to 6 atoms): 27 to 308 s each on 16 vCPUs (AMD EPYC).", "PBEsol bands of a film, in VASP (8 atoms): 1,319 s on 16 vCPUs (AMD EPYC).", "PBEsol single point of a bulk crystal, in VASP, 2 runs (2 to 6 atoms): 9 to 144 s each on 16 vCPUs (AMD EPYC, Intel Xeon).", "RPBE bands of a film, in VASP (8 atoms): 1,445 s on 16 vCPUs (Intel Xeon).", "RPBE single point of a bulk crystal, in VASP, 2 runs (2 to 6 atoms): 9 to 143 s each on 16 vCPUs (AMD EPYC, Intel Xeon)."]}